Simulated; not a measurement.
{"formula": "La3Ru2Cu2Ge4", "space_group": "Immm", "property": "Mössbauer parameters", "of": {"nucleus": "99Ru"}, "method": {"name": "r²SCAN", "program": "dft", "known_error": "In our tests its isomer shifts missed 11 measured ones by 0.06 mm/s on average, of a range of 1.9."}, "notes": ["The parameters are for atoms at rest. Velocities are for the γ ray of 89.4 keV. The coupling is eQVzz, for the excited level's tabulated quadrupole moment Q of +231 mb (Stone, IAEA, INDC(NDS)-0833, 2021).", "The isomer shift is against Ru metal, from the density at the nucleus by a straight line that is fitted to the measured shifts of 11 sites. Four of those are complex ions, which we calculated in salts of our own choice. We haven't compared this nucleus's calculated couplings with measured ones."], "structure": {"cell": {"a": 4.284, "b": 4.348, "c": 24.224}, "sites": [["La", "2a", 0, 0, 0], ["La", "4j", 0.5, 0, 0.1523], ["Ru", "4i", 0, 0, 0.2487], ["Cu", "4j", 0.5, 0, 0.4022], ["Ge", "4i", 0, 0, 0.4476], ["Ge", "4j", 0.5, 0, 0.2998]], "relaxed_in": "r²SCAN", "starting_structure": "a calculated one from the Open Quantum Materials Database"}, "values": {"sites": {"Ru": {"isomer_shift_mm_per_s": -0.4, "quadrupole_coupling_mm_per_s": 0.56, "Vzz_1e21_V_per_m2": 7.28, "asymmetry": 0.07, "Vzz_axis": "along c"}}}, "ground_state": {"method": "r²SCAN", "program": "dft", "energy_above_hull_meV_per_atom": 14, "magnetic_order": "none"}, "notes_on_the_results": {"notes": ["By Löwdin's projections, Ru's d orbitals hold 7.49 electrons, and dxy + dx²−y² − (dxz + dyz)/2 − dz² is −0.24, with z along the axis of Vzz. These counts move charge from anions to cations, so they compare only between sites with like neighbours, and to about 0.03 electron. A positive imbalance makes Vzz more positive, but uneven p orbitals, which aren't counted, often outweigh it."]}, "run_times": {"this_property": ["r²SCAN single point with electric field gradients (11 atoms, 880 k-points): 24 s on 16 vCPUs (AMD EPYC).", "r²SCAN single point with electric field gradients (11 atoms, 400 k-points): 47 s on 4 vCPUs (AMD EPYC).", "r²SCAN single point (11 atoms, 400 k-points): 60 s on 4 vCPUs (AMD EPYC).", "Together these used 14 vCPU-minutes."]}}